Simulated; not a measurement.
{"formula": "Hf2TiGa2", "space_group": "P4/mbm", "property": "relaxed structure and formation energy", "method": {"name": "r²SCAN", "program": "dft", "known_error": "On alloys and other crystals with few anions or none in our tests, it missed measured formation enthalpies by 0.05 eV per atom and volumes by 1.5% on average. Its competing phases and elements may have used any of our builds. Put on one zero, their energies agreed within 0.13 meV per atom in nine of ten, but about one magnetic run in fifty ended in another state."}, "notes": ["A learned potential took the relaxation's first steps, and DFT finished it. No distortion of lower symmetry was looked for, except any that an order of spins or orbitals brings, so the crystal may be unstable against one.", "The values with spin–orbit coupling rest on a further run, with no atom moved and the spins started along c. All the others leave it out.", "The hull is built from a list of measured and predicted phases of these elements, in the same method. Most of those were relaxed by a learned potential and then loosely by DFT, which in a few left the potential's cell as it was.", "In our tests the cohesive energies of 22 transition metals missed by 0.4 eV per atom on average, and a compound carries its elements' errors in proportion.", "The states at the Fermi level are averaged over about 0.1 eV.", "The formation energy is relative to hcp Hf, ω-Ti (lower in r²SCAN than its usual form) and α-Ga.", "Our list of phases has no other structure of this formula, so none was compared.", "r²SCAN can give a metal moments that are too large, or that the real one lacks, and can choose the wrong order."], "values": {"formation_energy_eV_per_atom": -0.537, "energy_above_hull_meV_per_atom": 32, "cohesive_energy_eV_per_atom": 5.15, "band_gap_eV": 0.0, "states_at_fermi_level_per_eV_per_atom": 0.58, "unenhanced_sommerfeld_coefficient_mJ_per_K2_per_mol_of_atoms": 1.36, "density_g_per_cm3": 9.82, "volume_Å3_per_atom": 18.41, "magnetic_order": "antiferromagnetic", "kind_of_order_is_decided_in_this_method": true, "net_moment_μB_per_formula_unit": 0.0, "formation_energy_with_spin_orbit_eV_per_atom": -0.536, "band_gap_with_spin_orbit_eV": 0.0, "states_at_fermi_level_with_spin_orbit_per_eV_per_atom": 0.58, "dimensions_of_bonding": 3, "is_polar": false, "nearest_neighbours_Å": {"Ga–Ga": 2.48, "Hf–Ga": 2.71, "Ti–Ga": 2.77}, "neighbours": {"Hf": "6 Ga (2 at 2.71 and 4 at 2.85 Å), 4 Ti at 3.19 Å and 7 Hf (1 at 3.51, 4 at 3.65 and 2 at 3.75 Å)", "Ti": "4 Ga at 2.77 Å and 8 Hf at 3.19 Å [distorted cuboctahedron]", "Ga": "1 Ga at 2.48 Å, 6 Hf (2 at 2.71 and 4 at 2.85 Å) and 2 Ti at 2.77 Å"}, "shortest_distances_of_other_pairs_Å": {"Ti–Ti": 3.75}, "lowest_mixture_of_other_formulas": [{"formula": "Hf3Ti2Ga3", "space_group": "P6_3/mcm", "share_of_atoms": 0.8, "formation_energy_eV_per_atom": -0.56, "structure_is_from": "the Materials Project"}, {"formula": "HfGa", "space_group": "I4_1/amd", "share_of_atoms": 0.2, "formation_energy_eV_per_atom": -0.604, "structure_is_by_analogy": true}], "energy_above_that_mixture_meV_per_atom": 32}, "structure": {"cell": {"a": 7.008, "c": 3.748}, "sites": [["Hf", "4g", 0.177, 0.677, 0], ["Ti", "2b", 0, 0, 0.5], ["Ga", "4h", 0.375, 0.875, 0.5]], "relaxed_in": "r²SCAN", "before_relaxation": {"source": "a calculated one from the Alexandria database", "space_group": "P4/mbm", "cell": {"a": 7.016, "c": 3.775}, "sites": [["Hf", "4g", 0.1754, 0.6754, 0], ["Ti", "2b", 0, 0, 0.5], ["Ga", "4h", 0.3726, 0.8726, 0.5]]}}, "notes_on_the_results": {"notes": ["The HfGa in the mixture lies 29 meV per atom below a measured form, which is in space group Pbcm (COD 1522450)."]}, "run_times": {"relaxation_and_ground_state": ["The learned potential PET-MAD, first guess at the structure, which DFT may not use (10 atoms): 16 s on 4 vCPUs (AMD EPYC).", "r²SCAN single point, 7 runs (10 atoms): from 15 s (224 k-points, light settings) to 93 s (450 k-points, spin-polarised) on 4 vCPUs (Intel Xeon), summing to 5.0 min.", "r²SCAN single point, 7 runs (20 atoms, spin-polarised): from 15 s (160 k-points, light settings) to 39 s (112 k-points, light settings) on 16 vCPUs, summing to 2.7 min.", "r²SCAN relaxation, 2 runs (spin-polarised): 17 s (10 atoms, 216 k-points, 5 steps) and 35 s (20 atoms, 108 k-points, 4 steps) on 16 vCPUs (Intel Xeon).", "r²SCAN single point with band energies (20 atoms, 250 k-points, bands at 88 k-points, spin-polarised): 63 s on 16 vCPUs (Intel Xeon).", "r²SCAN single point with density of states (20 atoms, 54 k-points, 432-point k-mesh for the density of states, spin-polarised): 16 s on 16 vCPUs (AMD EPYC).", "r²SCAN+SOC single point with density of states (20 atoms, 54 k-points, 432-point k-mesh for the density of states): 70 s on 16 vCPUs (AMD EPYC).", "Together these used 2.0 vCPU-hours."]}}